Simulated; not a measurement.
{"formula": "Ni3Cu3Zn2B", "space_group": "P-62m", "property": "Bader charges", "method": {"name": "r²SCAN, with Bader's analysis of the density", "program": "our DFT code", "known_error": "In our tests on over 100 crystals, our DFT code's and VASP's mean charges of an element differed by 0.01 e in the median, and by about 0.3 e at most, in perchlorates, where our DFT code's match a calculation with all the electrons."}, "notes": ["A Bader charge is not an oxidation state: in a salt it's usually smaller, and in an alloy it also counts how the atoms share the space.", "Our own script averages the atoms' charges, and gives any maximum of the density on a bond between two like atoms of a non-metal or metalloid to those atoms.", "Electrons between the atoms, as in an electride, count as an atom's unless the density has a maximum there."], "structure": {"cell": {"a": 6.463, "c": 2.698}, "sites": [["Ni", "3f", 0.2354, 0, 0], ["Cu", "3g", 0.6227, 0, 0.5], ["Zn", "2c", "1/3", "2/3", 0], ["B", "1b", 0, 0, 0.5]], "relaxed_in": "r²SCAN", "starting_structure": "a calculated one from the Alexandria database"}, "values": {"mean_charges_e": {"Ni": -0.05, "Cu": 0.01, "Zn": 0.16, "B": -0.2}, "mean_basin_volumes_Å3": {"Ni": 11.1, "Cu": 11.4, "Zn": 11.5, "B": 7.1}}, "ground_state": {"method": "r²SCAN", "program": "our DFT code", "energy_above_hull_meV_per_atom": 50, "magnetic_order": "none"}, "run_times": {"this_property": ["Our DFT code, r²SCAN single point with Bader charges (9 atoms, 1,152 k-points): 52 s on 4 vCPUs (AMD EPYC)."]}}